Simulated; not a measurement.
{"material": "amorphous SiO₂/largely crystalline HfO₂ with an oxide layer of 75% Yb and 25% Ba", "family": "dipole layers between amorphous silica and largely crystalline hafnia", "design": {"dopant": "Ba", "codopant": "Yb", "share": 75}, "added_cations_1e14_per_cm2": {"Ba": 1.81, "Yb": 5.44}, "method": "Learned potentials made this structure. NEP89 quenched the two films, and PET-MAD relaxed them, and then, with every mass set to 25 u, melted the middle of the stack at 5000 K, held it at 3200 K for 4.5 ps, cooled it to 1400 K in 9 ps and then to 100 K, and relaxed it. r²SCAN in VASP at 420 eV (PAW, Γ point, dipole correction) then relaxed it for up to 12 steps, towards 0.12 eV/Å. Atoms tagged 0 stayed where the potentials put them, and those tagged 2 moved as one body. A threshold shift is the vacuum step of a blank, which is the same stack with a layer of HfO₂, less this stack's. The learned potential is poor for open 4f shells, so it melted Lu in place of Yb, and only the DFT relaxation tells the two apart. There Yb is trivalent, with its 4f electrons held in the core, so their levels are left out of the gap. Our DFT code has no PAW file of Eu, Gd or Yb with 4f in the core, so VASP calculated these cells. The undoped ones are our DFT code's.", "check_against_measurements": "This method missed its check: for six elements, differences between mean shifts were 0.32 V off, where 0.25 was allowed and predicting no change gives 0.44. That supports a large change's direction, and not its size. The other quantities are unchecked. No measured shift was compared for Ba. No measured shift was compared for Yb.", "limits": "There is no silicon channel, gate metal or fixed charge, and the layer was put at the interface by hand. The potentials have no explicit long-range electrostatics. PET-MAD's energies favour large dipoles more than r²SCAN's do, so it probably exaggerates differences between layers. The slab's free faces can set its gap. The melt's height is fixed by an assumed volume for each oxide, which the added thickness mostly repeats.", "note": "This is one small glass. Its step scatters from glass to glass by 0.6 to 1.2 V, depending on the layer, so only the mean of many is a prediction. A state's shares are of its weight inside VASP's PAW spheres, and another division would give other shares.", "zero_of_the_shifts": "The blank only adds HfO₂ to HfO₂, which should shift nothing, yet its vacuum step lies 0.26 ± 0.05 V from that of the stack with no layer, for an unknown cause. So the zero of these shifts is unsure by about that much, and those from the blank were mostly more negative than the measured ones.", "threshold_shift_of_all_cells_V": {"mean": -0.688, "standard_error": 0.084, "cells": 128, "mean_from_the_stack_with_no_layer": -0.423}, "r2SCAN": {"vacuum_step_hafnia_less_silica_eV": -0.276, "slab_gap_eV": 4.013, "highest_filled_state_shares": {"O": 0.9, "Si": 0.0, "Hf": 0.09, "Ba": 0.0, "Yb": 0.01}, "lowest_empty_state_shares": {"O": 0.5, "Si": 0.42, "Hf": 0.01, "Ba": 0.01, "Yb": 0.07}, "threshold_shift_V": -0.87, "largest_force_left_eV_per_angstrom": 1.707, "dopants": {"Ba": {"effective_coordination_number": 7.24, "oxygen_bond_angstrom": 2.826, "share_of_its_oxygens_on_Si": 0.67, "share_of_its_oxygens_on_Hf": 0.47}, "Yb": {"effective_coordination_number": 5.13, "oxygen_bond_angstrom": 2.197, "share_of_its_oxygens_on_Si": 0.43, "share_of_its_oxygens_on_Hf": 0.61}}, "Si_O_Si_bridges": 40, "oxygens_on_one_Si": 16, "O_O_bonds": 0}, "structure_from_the_learned_potentials": {"cell_angstrom": [10.5, 10.5, 29.0], "elements": "O O O O O O O O O Si O O Si Si O Si Si Si O O O O O O O Si O O O O O Si O O O O O O O O O O Si Si Si O Si O O O Si O O O Si Si O O Si Si Si O Si O Si Si O O Si O Si Si O Hf O O Hf Hf Hf O O Hf Hf O O O O Hf O O O O Hf Hf Hf Hf Hf O O O O Hf Hf O O O Hf O Hf O O O Hf Hf O O Hf O O Hf O Hf O O O Hf Hf O O O O O O Hf O O O O O O O O O O O Ba O O O Yb O Yb O Yb O O Yb O Ba O Yb Yb O", "tags": "0110111011010100010100100010011100100001110011011111110100010000010011112111221212211112112211111122211222221222112122222212122111112212221211111111111111111111111", "positions_angstrom": [[2.528, 2.356, 7.78], [1.563, 10.045, 8.727], [8.069, 2.72, 16.693], [9.384, 2.866, 5.507], [2.319, 1.426, 12.306], [6.774, 6.879, 14.528], [4.124, 4.85, 15.298], [5.701, 1.542, 8.165], [4.276, 2.148, 10.617], [2.417, 8.783, 9.316], [9.777, 0.232, 5.777], [3.995, 9.066, 9.325], [1.121, 2.605, 8.554], [7.633, 2.26, 12.023], [4.651, 5.591, 5.237], [5.046, 5.304, 8.391], [5.757, 1.38, 6.552], [0.098, 0.068, 9.211], [10.267, 6.33, 7.593], [9.802, 0.969, 15.275], [6.161, 8.542, 7.895], [0.676, 4.146, 8.397], [7.282, 3.459, 13.056], [8.3, 8.687, 6.225], [2.06, 7.514, 8.378], [2.782, 2.344, 6.161], [4.723, 1.239, 13.136], [6.246, 7.569, 5.452], [6.214, 5.723, 7.36], [10.221, 10.022, 10.688], [0.768, 1.708, 9.865], [9.426, 5.964, 11.308], [2.756, 3.814, 5.473], [6.211, 10.37, 6.078], [6.847, 2.245, 10.563], [10.495, 1.789, 7.712], [9.468, 9.701, 8.231], [2.093, 6.323, 6.068], [4.251, 1.66, 5.939], [5.698, 9.231, 13.274], [0.638, 9.074, 16.053], [6.234, 8.296, 10.592], [6.706, 8.83, 6.398], [8.045, 3.649, 6.093], [6.016, 0.293, 13.508], [1.805, 5.31, 17.547], [3.29, 5.213, 6.056], [10.048, 7.397, 10.919], [4.425, 6.276, 13.057], [4.807, 6.606, 9.3], [3.751, 2.142, 12.187], [5.483, 4.005, 9.228], [7.3, 0.776, 12.682], [1.894, 8.561, 10.862], [1.117, 7.121, 7.107], [3.618, 5.054, 13.735], [1.428, 1.684, 5.512], [7.371, 4.934, 5.265], [9.78, 4.975, 8.359], [9.324, 1.747, 16.601], [6.162, 5.963, 5.754], [6.855, 2.518, 6.117], [9.676, 9.382, 6.66], [8.59, 4.231, 7.533], [10.389, 1.69, 6.081], [5.38, 8.159, 9.272], [3.717, 4.89, 7.586], [0.492, 8.458, 6.415], [0.328, 8.708, 11.459], [9.251, 5.194, 9.878], [5.569, 2.429, 9.602], [0.563, 4.953, 13.771], [3.614, 9.0, 23.763], [3.51, 3.947, 17.377], [7.344, 2.536, 19.317], [3.572, 5.508, 20.111], [1.865, 2.6, 23.333], [1.866, 7.849, 23.33], [0.307, 4.054, 18.466], [7.117, 6.56, 23.699], [2.377, 3.054, 18.772], [3.614, 5.185, 22.232], [5.365, 7.848, 23.331], [3.394, 10.275, 15.781], [5.487, 7.784, 17.452], [3.534, 0.487, 20.129], [6.945, 5.219, 19.837], [0.119, 10.435, 22.232], [0.215, 2.58, 16.968], [10.433, 2.557, 19.706], [0.113, 3.75, 23.756], [5.364, 9.315, 21.943], [1.775, 1.322, 19.65], [3.746, 8.848, 17.509], [5.435, 6.733, 19.516], [0.136, 9.189, 18.25], [7.054, 4.078, 18.033], [0.12, 7.864, 19.826], [0.116, 6.561, 23.699], [3.616, 1.31, 23.705], [1.866, 4.064, 21.941], [4.783, 1.169, 16.283], [5.423, 6.417, 15.994], [8.868, 9.319, 21.939], [1.867, 1.338, 21.751], [8.868, 6.59, 21.745], [8.865, 2.598, 23.325], [0.116, 9.002, 23.757], [8.788, 1.229, 19.685], [7.112, 3.748, 23.752], [5.362, 1.336, 21.745], [7.116, 1.309, 23.696], [8.85, 6.783, 19.433], [2.002, 6.735, 19.672], [5.365, 6.587, 21.747], [5.198, 2.708, 17.724], [5.364, 2.599, 23.326], [8.865, 4.067, 21.938], [8.871, 1.339, 21.743], [0.115, 5.184, 22.231], [1.868, 6.586, 21.747], [7.116, 10.432, 22.23], [1.819, 7.948, 17.961], [3.615, 3.751, 23.758], [9.246, 7.85, 17.691], [7.114, 5.184, 22.23], [3.615, 10.433, 22.236], [0.398, 5.352, 20.033], [6.255, 0.557, 15.094], [6.908, 5.012, 16.192], [1.734, 0.168, 17.978], [3.452, 7.508, 15.869], [1.868, 9.313, 21.939], [8.867, 7.851, 23.327], [7.155, 7.727, 19.668], [3.615, 6.559, 23.702], [0.116, 1.309, 23.702], [5.363, 4.065, 21.936], [3.772, 8.004, 19.429], [7.116, 9.0, 23.756], [5.058, 5.304, 17.87], [0.654, 3.381, 13.961], [4.98, 10.492, 17.84], [7.195, 0.08, 20.138], [9.177, 2.202, 11.673], [3.031, 8.992, 13.453], [3.127, 2.405, 16.108], [0.072, 5.049, 12.15], [2.047, 5.659, 13.958], [1.454, 0.886, 16.001], [10.082, 5.782, 14.754], [1.352, 6.996, 16.092], [8.996, 4.977, 18.215], [6.209, 7.306, 12.43], [0.096, 0.019, 20.042], [8.129, 6.142, 12.25], [0.574, 2.59, 12.01], [0.376, 8.84, 13.033], [8.837, 9.125, 14.932], [9.236, 0.505, 17.765], [5.506, 1.226, 19.556], [7.949, 5.008, 14.353], [3.62, 3.693, 12.807]]}, "structure_after_r2SCAN": {"cell_angstrom": [10.5, 10.5, 29.0], "elements": "O O O O O O O O O Si O O Si Si O Si Si Si O O O O O O O Si O O O O O Si O O O O O O O O O O Si Si Si O Si O O O Si O O O Si Si O O Si Si Si O Si O Si Si O O Si O Si Si O Hf O O Hf Hf Hf O O Hf Hf O O O O Hf O O O O Hf Hf Hf Hf Hf O O O O Hf Hf O O O Hf O Hf O O O Hf Hf O O Hf O O Hf O Hf O O O Hf Hf O O O O O O Hf O O O O O O O O O O O Ba O O O Yb O Yb O Yb O O Yb O Ba O Yb Yb O", "tags": "0110111011010100010100100010011100100001110011011111110100010000010011112111221212211112112211111122211222221222112122222212122111112212221211111111111111111111111", "positions_angstrom": [[2.528, 2.356, 7.78], [1.577, 10.031, 8.655], [8.625, 2.587, 15.95], [9.384, 2.866, 5.507], [2.577, 1.071, 12.506], [7.224, 6.792, 14.333], [4.435, 4.608, 15.096], [5.701, 1.542, 8.165], [4.456, 1.893, 10.666], [2.441, 8.797, 9.269], [9.777, 0.232, 5.777], [4.022, 9.073, 9.352], [1.121, 2.605, 8.554], [7.803, 2.222, 11.75], [4.651, 5.591, 5.237], [5.046, 5.304, 8.391], [5.757, 1.38, 6.552], [0.139, 0.146, 9.147], [10.267, 6.33, 7.593], [10.339, 0.854, 14.539], [6.161, 8.542, 7.895], [0.676, 4.146, 8.397], [7.363, 3.276, 12.9], [8.3, 8.687, 6.225], [2.06, 7.514, 8.378], [2.782, 2.344, 6.161], [5.024, 1.058, 13.198], [6.246, 7.569, 5.452], [6.214, 5.723, 7.36], [10.295, 10.144, 10.67], [0.848, 1.655, 9.837], [9.62, 6.032, 11.173], [2.756, 3.814, 5.473], [6.211, 10.37, 6.078], [7.025, 2.363, 10.314], [10.495, 1.789, 7.712], [9.468, 9.701, 8.231], [2.093, 6.323, 6.068], [4.251, 1.66, 5.939], [5.952, 9.034, 13.031], [1.188, 8.845, 15.594], [6.33, 8.151, 10.528], [6.706, 8.83, 6.398], [8.045, 3.649, 6.093], [6.374, 0.068, 13.216], [2.297, 5.057, 17.19], [3.29, 5.213, 6.056], [9.859, 7.593, 10.779], [4.857, 5.987, 12.927], [4.756, 6.621, 9.253], [3.952, 1.868, 12.235], [5.37, 3.997, 9.271], [7.439, 0.64, 12.154], [1.867, 8.52, 10.78], [1.117, 7.121, 7.107], [3.936, 4.818, 13.556], [1.428, 1.684, 5.512], [7.371, 4.934, 5.265], [9.78, 4.975, 8.359], [9.845, 1.557, 15.945], [6.162, 5.963, 5.754], [6.855, 2.518, 6.117], [9.676, 9.382, 6.66], [8.59, 4.231, 7.533], [10.389, 1.69, 6.081], [5.398, 8.145, 9.263], [3.717, 4.89, 7.586], [0.492, 8.458, 6.415], [0.322, 8.749, 11.358], [9.242, 5.243, 9.83], [5.598, 2.413, 9.581], [0.906, 4.917, 13.283], [4.139, 8.604, 23.181], [4.053, 3.697, 17.026], [7.929, 2.162, 18.647], [4.061, 5.056, 19.531], [2.39, 2.203, 22.75], [2.391, 7.452, 22.748], [0.838, 3.688, 17.962], [7.642, 6.163, 23.117], [2.834, 2.727, 18.305], [4.139, 4.788, 21.65], [5.89, 7.452, 22.749], [3.924, 10.011, 15.317], [5.977, 7.582, 17.021], [4.063, 0.103, 19.555], [7.476, 4.836, 19.332], [0.644, 10.039, 21.65], [0.74, 2.317, 16.386], [10.936, 2.174, 19.146], [0.638, 3.354, 23.174], [5.889, 8.919, 21.361], [2.313, 0.98, 19.115], [4.237, 8.617, 17.068], [5.997, 6.436, 19.003], [0.739, 8.872, 17.774], [7.574, 3.795, 17.52], [0.65, 7.514, 19.315], [0.641, 6.164, 23.117], [4.141, 0.914, 23.123], [2.391, 3.668, 21.359], [5.284, 0.951, 15.763], [5.803, 6.217, 15.596], [9.392, 8.923, 21.357], [2.392, 0.941, 21.169], [9.393, 6.194, 21.163], [9.39, 2.201, 22.743], [0.641, 8.606, 23.174], [9.318, 0.856, 19.088], [7.637, 3.352, 23.17], [5.887, 0.94, 21.163], [7.641, 0.913, 23.114], [9.478, 6.365, 18.899], [2.558, 6.354, 19.123], [5.89, 6.191, 21.165], [5.734, 2.46, 17.243], [5.888, 2.202, 22.744], [9.39, 3.671, 21.356], [9.396, 0.943, 21.161], [0.64, 4.788, 21.648], [2.393, 6.19, 21.165], [7.64, 10.036, 21.648], [2.37, 7.685, 17.526], [4.14, 3.355, 23.176], [10.022, 7.366, 17.072], [7.639, 4.788, 21.648], [4.14, 10.037, 21.654], [0.835, 4.998, 19.516], [6.896, 0.274, 14.749], [7.274, 4.761, 15.772], [2.294, -0.169, 17.474], [3.905, 7.279, 15.485], [2.393, 8.916, 21.357], [9.392, 7.454, 22.745], [7.787, 7.322, 19.011], [4.14, 6.163, 23.12], [0.64, 0.913, 23.12], [5.888, 3.669, 21.354], [4.294, 7.605, 18.964], [7.641, 8.604, 23.174], [5.571, 5.084, 17.453], [0.89, 3.364, 13.33], [5.497, 10.255, 17.298], [7.728, -0.265, 19.552], [9.36, 2.267, 11.496], [3.318, 8.639, 13.145], [3.61, 2.137, 15.751], [0.502, 5.476, 11.827], [2.405, 5.535, 13.675], [2.027, 0.586, 15.512], [10.464, 5.592, 14.439], [1.686, 6.711, 15.713], [9.531, 4.612, 17.666], [6.559, 7.089, 12.3], [0.605, -0.337, 19.461], [8.396, 5.929, 12.207], [0.435, 1.447, 12.446], [0.421, 8.998, 12.91], [9.062, 8.761, 14.921], [9.734, 0.263, 17.06], [6.044, 0.915, 18.999], [8.391, 4.636, 14.085], [3.869, 3.428, 12.73]]}, "run_times": ["melt and quench of 2 cells with the learned potential PET-MAD, 64 runs (163 atoms): 3,443 to 9,035 s each on 4 vCPUs (AMD EPYC, Intel Xeon).", "r²SCAN relaxation in VASP, 128 runs (163 atoms): 1,469 to 5,126 s each on 16 vCPUs (AMD EPYC, Intel Xeon).", "HSE06 single point in VASP, 4 runs (163 atoms): 1,320 to 2,649 s each on 16 vCPUs (AMD EPYC, Intel Xeon)."]}